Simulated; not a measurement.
{"formula": "Sc3Mn2Ga6", "space_group": "Pnma", "property": "orbital make-up of the electronic states", "method": {"name": "r²SCAN, with Löwdin's projections of the states", "program": "our DFT code", "known_error": "In our tests on 61 crystals, our DFT code and VASP agreed within 0.05 eV on a centre and 1 point on a share nine times in ten, but another choice of orbitals often changes a share by 10 to 60% of itself, and typically moves a centre by 0.1 eV, or by 0.3 for an early metal's d and 0.7 for a metal's p."}, "notes": ["Our DFT code projects the states on free atoms' orbitals, made orthogonal by Löwdin's method, and our own script averages over energy, so counts and shares are approximate.", "A shell's centre is the mean energy of the middle 80% of its filled states, over all its element's atoms, and its marks are the means around their 10% and 90% points. Its count includes its share of the bonds, so a formally empty shell has one too.", "Energies are from the Fermi level, and states are counted down to −12 eV, or −17 for Sc 3d, Ga 4s and Ga 4p. A shell may have gaps between its marks, so its centre is a mean and needn't be a level. Weight in a distant band can pull a mark far out, and the centre too.", "Densities of states are of both spins, and are converged to about 5%, except beside narrow peaks and in dips. Those at the Fermi level are averaged over about 0.1 eV, so beside a steep edge they take in its tail.", "The rest of the states lies in shells that aren't named, such as most elements' outer s, or in no orbital, as between the atoms. Most metals' empty p shells aren't projected on, so their neighbours' counts and shares take in part of that weight.", "The d shell of Sc is wide enough to take in part of the neighbours' states, so its weight in the filled states and at the Fermi level can be too high.", "The remaining notes are on the crystal's structure and ground state.", "r²SCAN can give a metal moments that are too large, or that the real one lacks, and can choose the wrong order."], "caution": "The crystal's structure or ground state is in some doubt; see the notes after the results.", "structure": {"cell": {"a": 8.059, "b": 8.511, "c": 10.767}, "sites": [["Sc", "4c", 0.0494, 0.25, 0.0677], ["Sc", "8d", 0.0621, 0.5567, 0.6419], ["Mn", "4c", 0.1411, 0.25, 0.7668], ["Mn", "4c", 0.189, 0.25, 0.5165], ["Ga", "4c", 0.2246, 0.25, 0.284], ["Ga", "4c", 0.4003, 0.25, 0.9197], ["Ga", "8d", 0.114, 0.5827, 0.1502], ["Ga", "8d", 0.2043, 0.005, 0.9147]], "relaxed_in": "r²SCAN", "starting_structure": "a measured one from the Crystallography Open Database"}, "values": {"filled_shells": {"Sc 3d": {"electrons_per_atom": 1.9, "centre_eV": -1.83, "lower_mark_eV": -5.9, "upper_mark_eV": -0.3}, "Mn 3d": {"electrons_per_atom": 5.7, "centre_eV": -2.72, "lower_mark_eV": -4.2, "upper_mark_eV": -0.8}, "Ga 4s": {"electrons_per_atom": 1.1, "centre_eV": -6.84, "lower_mark_eV": -9.7, "upper_mark_eV": -2.6}, "Ga 4p": {"electrons_per_atom": 2.4, "centre_eV": -3.32, "lower_mark_eV": -7.8, "upper_mark_eV": -0.8}}, "states_at_the_fermi_level_per_eV_per_atom": 0.44, "mean_states_per_eV_per_atom_in_ranges_from_the_fermi_level": {"−1.5 to 0 eV": 0.53, "−0.3 to 0 eV": 0.49, "0 to 0.3 eV": 0.5, "0 to 1.5 eV": 0.62}, "shares_at_the_fermi_level_percent": {"Sc 3d": 40, "Mn 3d": 27, "Ga 4p": 25, "Ga 4s": 3, "the rest": 5}, "states_at_the_fermi_level_per_eV_per_atom_of_its_element": {"Sc 3d": 0.65, "Mn 3d": 0.65, "Ga 4s": 0.026, "Ga 4p": 0.2}}, "ground_state": {"method": "r²SCAN", "program": "our DFT code", "energy_above_hull_meV_per_atom": 4, "magnetic_order": "antiferromagnetic", "kind_of_order_is_decided_in_this_method": false}, "notes_on_the_results": {"notes": ["Within 1.5 eV of the Fermi level the density of states, per eV and atom and averaged over about 0.1 eV, is highest (0.82) at the upper end of that range. Within 1.5 eV of the Fermi level it is lowest (0.44) at the Fermi level.", "The remaining notes are on the crystal's structure and ground state.", "The magnetic order is undecided, since the lowest states are too close to rank with confidence.", "In its magnetic order, a distortion shifts atoms by up to 0.02 Å, which is averaged out in the structure that is given."]}, "run_times": {"this_property": ["Our DFT code, r²SCAN single point with density of states (88 atoms, 45 k-points, 200-point k-mesh for the density of states, spin-polarised): 2.4 h on 16 vCPUs (AMD EPYC)."]}}